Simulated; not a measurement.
{"material": "amorphous SiO₂/largely crystalline HfO₂ with an oxide layer of Hg, at 10.9×10¹⁴ cations/cm²", "family": "thinner and thicker dipole layers between amorphous silica and largely crystalline hafnia", "design": {"dopant": "Hg", "codopant": null, "share": 50, "cations": 12}, "added_cations_1e14_per_cm2": {"Hg": 10.88}, "method": "Learned potentials made this structure. NEP89 quenched the two films, and PET-MAD relaxed them, and then, with every mass set to 25 u, melted the middle of the stack at 5000 K, held it at 3200 K for 4.5 ps, cooled it to 1400 K in 9 ps and then to 100 K, and relaxed it. r²SCAN at 500 eV (PAW, Γ point, dipole correction) then relaxed it for up to 12 steps, towards 0.12 eV/Å. Atoms tagged 0 stayed where the potentials put them, and those tagged 2 moved as one body. The undoped stacks' and crystalline oxides' values were calculated beforehand in the DFT code, with the same PAW files. A threshold shift is the vacuum step of a blank, which is the same stack with a layer of HfO₂, less this stack's. The blank's layer has as many cations as this one. What HSE06 adds to the blank is taken from a blank with eight. No cell was tested for whether bonds still join the silica to the hafnia.", "check_against_measurements": "At this dose the method failed its check. With La, Al and Y, mean shifts from the blank were 0.37 V off, where predicting no shift gives 0.29, though the three came out in the measured order. From the stack with no layer, which wasn't the check's zero, they were 0.20 V off. The measured values were interpolated or scaled from other doses, and the other elements and quantities are unchecked at this one. No measured shift was compared for Hg.", "limits": "There is no silicon channel, gate metal or fixed charge, and the layer was put at the interface by hand. The potentials have no explicit long-range electrostatics. PET-MAD's energies favour large dipoles more than r²SCAN's do, so it probably exaggerates differences between layers. The slab's free faces can set its gap. The melt's height is fixed by an assumed volume for each oxide, which the added thickness mostly repeats.", "note": "This is one small glass. Its step scatters from glass to glass by 0.6 to 1.2 V, depending on the layer, so only the mean of many is a prediction. A state's shares are as the DFT code divides it among the atoms, and another division would give other shares.", "zero_of_the_shifts": "The blank only adds HfO₂ to HfO₂, which should shift nothing, yet its vacuum step lies 0.41 ± 0.05 V from that of the stack with no layer, for an unknown cause. So the zero of these shifts is unsure by about that much, and those from the blank were mostly more negative than the measured ones.", "r2SCAN": {"vacuum_step_hafnia_less_silica_eV": -0.776, "slab_gap_eV": 1.653, "highest_filled_state_shares": {"Si": 0.0, "O": 0.82, "Hf": 0.02, "Hg": 0.16}, "lowest_empty_state_shares": {"Si": 0.01, "O": 0.5, "Hf": 0.03, "Hg": 0.46}, "threshold_shift_V": -1.153, "largest_force_left_eV_per_angstrom": 1.016, "dopants": {"Hg": {"effective_coordination_number": 2.33, "oxygen_bond_angstrom": 2.08, "share_of_its_oxygens_on_Si": 0.32, "share_of_its_oxygens_on_Hf": 0.47}}, "Si_O_Si_bridges": 45, "oxygens_on_one_Si": 6, "O_O_bonds": 0}, "structure_from_the_learned_potentials": {"cell_angstrom": [10.5, 10.5, 31.0], "elements": "Si Si O O Si O O Si O Si Si Si O O O O Si Si O O O O Si O O O O O Si O Si O O O O O Si O Si O Si O O O O O O O O O Si O Si Si Si Si O Si O O O O O Si Si O O O O O O Si O Hf O Hf O O O O O O O O O Hf O Hf Hf O O O O O O Hf Hf O Hf Hf O O O O O O Hf Hf O Hf Hf Hf O O Hf O Hf O O Hf O Hf O O Hf Hf O Hf O O O O O O Hf O O O O Hf O Hf O O O O Hg Hg Hg Hg Hg Hg O O Hg O Hg O O O O O O Hg Hg Hg Hg O", "tags": "011000010001101000101101010110100101011010111000000101110001111011010101222121111121211212211212111121122221112122212222222212112221112211221111111111111111111111111111", "positions_angstrom": [[4.136, 7.156, 6.646], [8.476, 0.149, 10.619], [7.664, 3.419, 11.508], [8.192, 3.64, 8.964], [0.783, 10.255, 6.298], [3.46, 0.611, 9.33], [5.888, 6.121, 8.864], [3.89, 6.634, 11.895], [10.328, 5.417, 8.242], [1.398, 2.364, 6.791], [1.23, 7.497, 6.217], [6.486, 7.692, 12.861], [9.067, 9.259, 11.266], [1.045, 3.868, 6.367], [1.971, 3.76, 9.675], [9.166, 0.664, 9.163], [3.33, 0.616, 7.722], [4.938, 7.411, 9.261], [5.11, 6.772, 12.961], [4.761, 0.127, 7.183], [6.421, 1.411, 12.845], [8.872, 5.905, 15.887], [5.347, 4.935, 7.842], [4.222, 0.292, 11.758], [4.253, 4.158, 8.751], [6.063, 9.262, 12.799], [7.31, 9.97, 7.399], [1.198, 6.432, 10.295], [8.925, 7.257, 11.054], [4.71, 5.647, 6.526], [8.734, 4.012, 10.422], [0.608, 2.029, 8.172], [0.932, 1.259, 5.662], [1.639, 1.44, 10.799], [3.703, 7.352, 8.204], [3.748, 5.179, 11.213], [5.804, 9.42, 7.467], [3.99, 2.672, 10.933], [8.284, 7.382, 15.495], [8.168, 1.87, 7.017], [0.908, 2.538, 9.762], [9.794, 10.191, 6.894], [8.861, 1.178, 11.832], [6.823, 0.133, 10.631], [7.287, 7.734, 16.738], [0.265, 6.257, 5.773], [1.03, 7.616, 7.846], [5.348, 8.243, 6.399], [2.071, 10.156, 7.316], [5.714, 8.797, 8.971], [7.937, 3.423, 7.39], [10.125, 3.152, 10.503], [8.584, 0.428, 7.641], [3.293, 1.225, 10.783], [3.494, 3.997, 10.153], [1.032, 6.378, 11.935], [6.418, 3.913, 7.214], [10.377, 4.962, 6.68], [2.784, 7.264, 5.789], [4.355, 7.63, 10.723], [10.168, 7.259, 12.201], [8.966, 5.542, 10.821], [8.476, 2.744, 13.974], [0.256, 6.779, 9.011], [5.854, 0.14, 11.98], [7.361, 7.351, 11.53], [2.973, 2.084, 7.093], [9.452, 7.588, 9.522], [0.846, 8.879, 5.446], [7.38, 7.327, 14.127], [8.918, 4.305, 6.436], [7.822, 2.21, 12.593], [3.454, 0.304, 25.49], [10.074, 7.301, 24.026], [5.94, 2.052, 23.726], [8.448, 5.554, 21.407], [5.937, 5.551, 23.733], [9.815, 7.305, 21.843], [6.958, 9.04, 19.853], [4.555, 3.802, 21.861], [4.604, 5.606, 19.955], [9.755, 9.131, 19.919], [0.688, 9.05, 23.734], [9.752, 5.52, 19.914], [0.686, 5.552, 23.739], [0.543, 3.8, 20.074], [7.276, 7.285, 21.704], [2.161, 2.052, 25.118], [5.799, 0.322, 20.201], [8.702, 3.8, 25.494], [8.663, 2.057, 23.53], [6.06, 3.914, 17.985], [7.297, 0.284, 21.666], [3.416, 2.059, 23.534], [2.812, 5.096, 16.037], [10.073, 3.802, 24.023], [3.142, 2.102, 21.393], [9.801, 3.805, 21.862], [0.583, 0.314, 20.179], [8.402, 2.049, 21.372], [5.938, 9.051, 23.731], [9.821, 0.3, 21.894], [7.286, 3.854, 21.478], [3.414, 9.05, 23.537], [3.452, 3.801, 25.492], [8.66, 5.55, 23.538], [2.16, 5.55, 25.123], [3.121, 9.025, 21.416], [1.764, 5.564, 19.825], [8.415, 9.07, 21.386], [2.159, 9.05, 25.121], [0.556, 7.32, 20.105], [8.702, 0.304, 25.484], [8.701, 7.301, 25.496], [7.408, 9.05, 25.119], [7.124, 5.715, 19.682], [10.076, 0.302, 24.017], [6.261, 3.8, 25.544], [3.411, 5.55, 23.536], [7.41, 2.052, 25.114], [3.451, 7.3, 25.491], [4.826, 0.302, 24.02], [6.263, 0.303, 25.544], [1.011, 3.8, 25.55], [5.817, 3.777, 20.019], [7.408, 5.55, 25.121], [4.578, 7.306, 21.934], [3.144, 5.53, 21.372], [1.013, 0.302, 25.544], [1.011, 7.303, 25.554], [6.26, 7.302, 25.546], [4.338, 8.753, 15.487], [4.488, 8.935, 19.932], [2.056, 7.28, 21.648], [4.823, 3.801, 24.019], [8.662, 9.048, 23.536], [2.015, 3.81, 21.607], [9.769, 2.007, 19.926], [0.688, 2.053, 23.731], [4.823, 7.299, 24.02], [4.575, 0.301, 21.851], [5.802, 7.32, 20.323], [0.292, 3.874, 17.977], [1.78, 2.054, 19.819], [1.762, 9.041, 19.889], [3.188, 1.77, 16.162], [10.389, 9.43, 16.798], [3.089, 0.034, 17.99], [4.717, 2.876, 16.957], [3.714, 6.843, 15.692], [8.31, 1.408, 16.94], [8.15, 5.541, 17.82], [9.414, 8.525, 15.224], [1.075, 0.174, 14.233], [1.28, 6.006, 17.09], [2.046, 0.318, 21.645], [2.753, 9.76, 14.77], [0.978, 0.218, 17.973], [5.179, 0.325, 18.059], [4.499, 2.106, 19.908], [2.438, 7.081, 12.482], [1.007, 4.981, 12.72], [0.19, 7.378, 18.069], [1.593, 2.739, 16.983], [10.362, 9.749, 12.926], [6.252, 9.376, 17.171], [9.992, 3.976, 13.505], [6.993, 1.968, 19.853]]}, "structure_after_r2SCAN": {"cell_angstrom": [10.5, 10.5, 31.0], "elements": "Si Si O O Si O O Si O Si Si Si O O O O Si Si O O O O Si O O O O O Si O Si O O O O O Si O Si O Si O O O O O O O O O Si O Si Si Si Si O Si O O O O O Si Si O O O O O O Si O Hf O Hf O O O O O O O O O Hf O Hf Hf O O O O O O Hf Hf O Hf Hf O O O O O O Hf Hf O Hf Hf Hf O O Hf O Hf O O Hf O Hf O O Hf Hf O Hf O O O O O O Hf O O O O Hf O Hf O O O O Hg Hg Hg Hg Hg Hg O O Hg O Hg O O O O O O Hg Hg Hg Hg O", "tags": "011000010001101000101101010110100101011010111000000101110001111011010101222121111121211212211212111121122221112122212222222212112221112211221111111111111111111111111111", "positions_angstrom": [[4.136, 7.156, 6.646], [8.435, 0.18, 10.598], [7.636, 3.419, 11.513], [8.192, 3.64, 8.964], [0.783, 10.255, 6.298], [3.46, 0.611, 9.33], [5.888, 6.121, 8.864], [3.815, 6.647, 11.85], [10.328, 5.417, 8.242], [1.398, 2.364, 6.791], [1.23, 7.497, 6.217], [6.435, 7.692, 12.646], [9.025, 9.286, 11.21], [1.045, 3.868, 6.367], [1.943, 3.771, 9.652], [9.166, 0.664, 9.163], [3.33, 0.616, 7.722], [4.938, 7.411, 9.261], [5.082, 6.764, 12.864], [4.761, 0.127, 7.183], [6.376, 1.407, 12.832], [9.11, 6.04, 15.41], [5.347, 4.935, 7.842], [4.188, 0.308, 11.749], [4.253, 4.158, 8.751], [6.041, 9.264, 12.684], [7.31, 9.97, 7.399], [1.172, 6.425, 10.305], [8.858, 7.229, 10.98], [4.71, 5.647, 6.526], [8.715, 3.994, 10.427], [0.608, 2.029, 8.172], [0.932, 1.259, 5.662], [1.617, 1.45, 10.78], [3.703, 7.352, 8.204], [3.661, 5.194, 11.192], [5.804, 9.42, 7.467], [3.962, 2.686, 10.915], [8.399, 7.467, 15.079], [8.168, 1.87, 7.017], [0.886, 2.55, 9.753], [9.794, 10.191, 6.894], [8.81, 1.189, 11.837], [6.784, 0.21, 10.576], [7.435, 7.786, 16.359], [0.265, 6.257, 5.773], [1.03, 7.616, 7.846], [5.348, 8.243, 6.399], [2.071, 10.156, 7.316], [5.714, 8.797, 8.971], [7.937, 3.423, 7.39], [10.112, 3.153, 10.52], [8.584, 0.428, 7.641], [3.264, 1.242, 10.77], [3.462, 4.004, 10.13], [0.964, 6.408, 11.936], [6.418, 3.913, 7.214], [10.377, 4.962, 6.68], [2.784, 7.264, 5.789], [4.29, 7.65, 10.692], [10.08, 7.268, 12.15], [8.912, 5.528, 10.819], [8.389, 2.752, 14.001], [0.256, 6.779, 9.011], [5.821, 0.167, 11.92], [7.253, 7.393, 11.269], [2.973, 2.084, 7.093], [9.431, 7.568, 9.48], [0.846, 8.879, 5.446], [7.441, 7.261, 13.797], [8.918, 4.305, 6.436], [7.778, 2.219, 12.602], [3.487, 0.373, 24.924], [10.107, 7.371, 23.46], [5.973, 2.122, 23.16], [8.516, 5.617, 20.874], [5.971, 5.621, 23.167], [9.839, 7.367, 21.24], [7.097, 9.076, 19.293], [4.592, 3.905, 21.256], [4.695, 5.676, 19.364], [9.88, 9.18, 19.37], [0.722, 9.119, 23.168], [9.855, 5.566, 19.362], [0.719, 5.622, 23.174], [0.644, 3.853, 19.6], [7.311, 7.341, 21.171], [2.194, 2.122, 24.552], [5.856, 0.335, 19.615], [8.736, 3.87, 24.929], [8.696, 2.127, 22.965], [6.224, 3.886, 17.409], [7.324, 0.406, 21.051], [3.449, 2.128, 22.968], [3.027, 5.051, 15.844], [10.107, 3.871, 23.457], [3.249, 2.158, 20.836], [9.849, 3.89, 21.306], [0.683, 0.374, 19.605], [8.525, 2.086, 20.858], [5.972, 9.12, 23.165], [9.851, 0.35, 21.308], [7.343, 3.856, 20.832], [3.448, 9.119, 22.972], [3.485, 3.871, 24.927], [8.694, 5.62, 22.972], [2.193, 5.62, 24.557], [3.198, 9.099, 20.858], [1.868, 5.568, 19.205], [8.49, 9.138, 20.84], [2.193, 9.12, 24.555], [0.626, 7.408, 19.549], [8.736, 0.374, 24.919], [8.734, 7.371, 24.93], [7.442, 9.12, 24.553], [7.212, 5.788, 19.136], [10.11, 0.372, 23.452], [6.294, 3.87, 24.978], [3.444, 5.62, 22.97], [7.444, 2.122, 24.549], [3.484, 7.37, 24.925], [4.86, 0.372, 23.454], [6.297, 0.373, 24.978], [1.044, 3.87, 24.984], [5.856, 3.927, 19.463], [7.442, 5.62, 24.555], [4.599, 7.368, 21.331], [3.207, 5.608, 20.814], [1.047, 0.372, 24.978], [1.044, 7.373, 24.988], [6.294, 7.372, 24.981], [4.526, 8.715, 15.201], [4.618, 9.05, 19.373], [2.086, 7.341, 21.039], [4.856, 3.871, 23.453], [8.696, 9.117, 22.97], [2.058, 3.877, 21.09], [9.949, 2.078, 19.449], [0.722, 2.123, 23.165], [4.857, 7.369, 23.454], [4.604, 0.354, 21.257], [5.899, 7.401, 19.772], [0.049, 3.749, 17.261], [1.958, 2.159, 19.216], [1.906, 9.105, 19.262], [3.224, 1.883, 15.618], [10.474, 9.577, 16.272], [3.213, 0.134, 17.428], [4.706, 3.001, 16.431], [3.922, 6.811, 15.502], [8.559, 2.641, 17.463], [8.332, 5.721, 17.342], [9.334, 8.762, 14.804], [1.28, 0.142, 13.928], [1.384, 6.043, 16.588], [2.092, 0.385, 21.06], [2.928, 9.671, 14.423], [1.058, 0.324, 17.44], [5.333, 0.435, 17.47], [4.735, 2.165, 19.412], [2.381, 7.128, 12.46], [0.919, 5.052, 12.782], [0.252, 7.414, 17.49], [1.502, 2.708, 16.289], [10.511, 9.82, 12.622], [6.38, 9.428, 16.683], [9.855, 4.086, 13.554], [7.268, 1.947, 19.052]]}, "run_times": ["melt and quench of 2 cells with the learned potential PET-MAD, 64 runs (168 atoms): 2,185 to 7,542 s each on 4 vCPUs (AMD EPYC, Intel Xeon).", "r²SCAN relaxation, 117 runs (168 atoms): 182 to 1,627 s each on 16 vCPUs (AMD EPYC, Intel Xeon).", "HSE06 single point, 3 runs (168 atoms): 560 to 1,955 s each on 16 vCPUs (AMD EPYC, Intel Xeon)."]}